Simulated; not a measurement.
{"formula": "Sr3Ag3Au", "space_group": "C2/m", "property": "relaxed structure and formation energy", "method": {"name": "r²SCAN", "program": "dft", "known_error": "On alloys and other crystals with few anions or none in our tests, it missed measured formation enthalpies by 0.05 eV per atom and volumes by 1.5% on average. Its competing phases and elements may have used any of our builds. Put on one zero, their energies agreed within 0.13 meV per atom in nine of ten, but about one magnetic run in fifty ended in another state."}, "notes": ["The values with spin–orbit coupling rest on a further run, with no atom moved. All the others leave it out.", "The hull is built from a list of measured and predicted phases of these elements, in the same method. Most of those were relaxed by a learned potential and then loosely by DFT, which in a few left the potential's cell as it was.", "In our tests the cohesive energies of 22 transition metals missed by 0.4 eV per atom on average, and a compound carries its elements' errors in proportion.", "The states at the Fermi level are averaged over about 0.1 eV.", "A label such as Sr1 counts that element's sites, in the structure's order.", "The formation energy is relative to fcc Sr (ferromagnetic in r²SCAN, unlike the real metal; the moments lower that metal by about 8 meV per Sr atom), fcc Ag and fcc Au.", "Our list of phases has no other structure of this formula, so none was compared."], "structure": {"cell": {"a": 11.507, "b": 4.591, "c": 16.259, "beta": 109.08}, "sites": [["Sr", "4i", 0.051, 0, 0.3944], ["Sr", "4i", 0.1045, 0, 0.9223], ["Sr", "4i", 0.2511, 0, 0.2383], ["Ag", "4i", 0.373, 0, 0.4579], ["Ag", "4i", 0.3957, 0, 0.922], ["Ag", "4i", 0.4618, 0, 0.7685], ["Au", "4i", 0.2521, 0, 0.6172]], "relaxed_in": "r²SCAN", "before_relaxation": {"source": "a calculated one from the Alexandria database", "space_group": "C2/m", "cell": {"a": 11.649, "b": 4.588, "c": 16.461, "beta": 109.01}, "sites": [["Sr", "4i", 0.0498, 0, 0.3938], ["Sr", "4i", 0.1052, 0, 0.923], ["Sr", "4i", 0.248, 0, 0.2364], ["Ag", "4i", 0.3732, 0, 0.457], ["Ag", "4i", 0.3936, 0, 0.9221], ["Ag", "4i", 0.4672, 0, 0.77], ["Au", "4i", 0.2547, 0, 0.6199]]}}, "values": {"formation_energy_eV_per_atom": -0.408, "energy_above_hull_meV_per_atom": 35, "cohesive_energy_eV_per_atom": 2.9, "band_gap_eV": 0.0, "states_at_fermi_level_per_eV_per_atom": 0.53, "unenhanced_sommerfeld_coefficient_mJ_per_K2_per_mol_of_atoms": 1.24, "density_g_per_cm3": 6.41, "volume_Å3_per_atom": 28.99, "magnetic_order": "none", "formation_energy_with_spin_orbit_eV_per_atom": -0.407, "band_gap_with_spin_orbit_eV": 0.0, "states_at_fermi_level_with_spin_orbit_per_eV_per_atom": 0.53, "dimensions_of_bonding": 3, "is_polar": false, "nearest_neighbours_Å": {"Ag–Au": 2.77, "Ag–Ag": 2.79, "Sr–Ag": 3.23, "Sr–Au": 3.27}, "neighbours": {"Sr1": "7 Ag at 3.23 to 3.51 Å, 4 Au (2 at 3.27, 1 at 3.43 and 1 at 3.61 Å) and 2 Sr at 3.95 and 3.97 Å", "Sr2": "7 Ag at 3.32 to 3.42 Å and 6 Sr at 4.02 to 4.20 Å", "Sr3": "2 Au at 3.29 Å, 6 Ag at 3.33 to 3.47 Å and 6 Sr at 3.95 to 4.23 Å", "Ag1": "3 Au (2 at 2.77 and 1 at 3.32 Å), 1 Ag at 2.79 Å and 6 Sr at 3.23 to 3.51 Å", "Ag2": "2 Ag at 2.84 and 2.87 Å (113° apart) and 7 Sr at 3.32 to 3.47 Å", "Ag3": "1 Au at 2.83 Å, 1 Ag at 2.84 Å (Au–Ag–Ag 112°) and 7 Sr at 3.33 to 3.47 Å", "Au": "4 Ag (2 at 2.77, 1 at 2.83 and 1 at 3.32 Å) and 6 Sr at 3.27 to 3.61 Å"}, "lowest_mixture_of_other_formulas": [{"formula": "Sr2AgAu", "space_group": "Pmc2_1", "share_of_atoms": 0.571, "formation_energy_eV_per_atom": -0.56, "structure_is_from": "OQMD"}, {"formula": "SrAg2", "space_group": "Imma", "share_of_atoms": 0.429, "formation_energy_eV_per_atom": -0.287, "structure_is_from": "the Materials Project"}], "energy_above_that_mixture_meV_per_atom": 35}, "notes_on_the_results": {"notes": ["DFT reaches this structure both by itself and after a learned potential has taken the relaxation's first steps. No distortion of lower symmetry was looked for, except any that an order of spins or orbitals brings, so the crystal may be unstable against one.", "No lower state came from starting with parallel spins."]}, "run_times": {"relaxation_and_ground_state": ["The learned potential PET-MAD, first guess at the structure, which DFT may not use (14 atoms): 11 s on 4 vCPUs (Intel Xeon).", "r²SCAN single point, 2 runs (14 atoms, 25 k-points, spin-polarised): 33 to 38 s each on 4 vCPUs.", "r²SCAN single point, 4 runs (14 atoms): from 9 s (108 k-points, light settings) to 23 s (225 k-points) on 16 vCPUs (AMD EPYC), summing to 66 s.", "r²SCAN relaxation, 3 runs (14 atoms): from 13 s (36 k-points, 6 steps) to 29 s (120 k-points, 7 steps) on 16 vCPUs (AMD EPYC), summing to 70 s.", "r²SCAN single point with band energies (14 atoms, 120 k-points, bands at 168 k-points): 39 s on 16 vCPUs (AMD EPYC).", "r²SCAN single point with density of states (14 atoms, 54 k-points, 432-point k-mesh for the density of states): 23 s on 16 vCPUs (AMD EPYC).", "r²SCAN+SOC single point with density of states (14 atoms, 54 k-points, 432-point k-mesh for the density of states): 77 s on 16 vCPUs (AMD EPYC).", "Together these used 79 vCPU-minutes."]}}